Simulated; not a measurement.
{"formula": "Ca2SbF", "space_group": "Cmce", "property": "spin–orbit splittings at the band edges", "method": {"name": "r²SCAN with spin–orbit coupling", "program": "dft", "known_error": "In our tests on 11 semiconductors with no atom heavier than tellurium, r²SCAN's split-off energies were typically 5% under the measured ones (in Carrier and Wei, arXiv:cond-mat/0403409), while its gaps are usually too narrow, and its spin splittings have had only one test against measurement (Sakano et al., arXiv:1205.3005)."}, "notes": ["The bands, and so the gap, were made self-consistent with spin–orbit coupling, with no atom moved.", "The crystal has an inversion, which with time reversal keeps every level twofold, so no band's spins are split.", "Coordinates of k are in the reciprocal axes of the conventional cell.", "The remaining notes are on the crystal's structure and ground state.", "The gap in r²SCAN+rVV10 is typically 20 to 30% too narrow, by our tests."], "structure": {"cell": {"a": 6.708, "b": 13.406, "c": 8.82}, "sites": [["Ca", "8e", 0.25, 0.1541, 0.25], ["Ca", "8f", 0, 0.1148, 0.6081], ["Sb", "8f", 0, 0.1668, 0.9416], ["F", "8f", 0, 0.0569, 0.3593]], "relaxed_in": "r²SCAN+rVV10", "starting_structure": "a calculated one from the Alexandria database"}, "values": {"r²SCAN_gap_without_the_coupling_eV": 1.22, "r²SCAN_gap_with_the_coupling_eV": 1.19, "valence_top_at": "zone-boundary point k = (0, 1, 0)", "conduction_bottom_at": "Γ", "valence_spin_splitting_meV": 0, "valence_spin_splitting_coefficient_α_eV_Å": 0, "conduction_spin_splitting_meV": 0, "conduction_spin_splitting_coefficient_α_eV_Å": 0}, "ground_state": {"method": "r²SCAN+rVV10", "program": "dft", "energy_above_hull_meV_per_atom": 83, "magnetic_order": "none"}, "notes_on_the_results": {"notes": ["Without the coupling, neither edge is a threefold level that lies clear of the other bands, so no split-off energy is given."]}, "run_times": {"this_property": ["r²SCAN single point, 2 runs (16 atoms): 12 s (24 k-points) and 27 s (120 k-points) on 4 vCPUs (AMD EPYC).", "r²SCAN single point with band energies (16 atoms, 24 k-points, bands at 44 k-points): 13 s on 16 vCPUs (AMD EPYC).", "r²SCAN single point with band energies (16 atoms, 24 k-points, bands at 8 k-points): 22 s on 4 vCPUs (Intel Xeon).", "r²SCAN+SOC single point with band energies (16 atoms, 24 k-points, with a search for the band edges over many further k-points): 24 s on 16 vCPUs (AMD EPYC).", "Together these used 14 vCPU-minutes."]}}